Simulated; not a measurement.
{"title": "A matched pair for the selective deposition of HfO₂: HfCl₄, with SiMe₃(NMe₂) as the inhibitor, on Mo(110) and on SiO₂", "precursor": "HfCl₄ [hafnium tetrachloride]", "inhibitor": "SiMe₃(NMe₂) [(dimethylamino)trimethylsilane]", "co-reactant": "H₂O [water]", "series": ["Selective deposition: HfCl₄ [hafnium tetrachloride], after SiMe₃(NMe₂) [(dimethylamino)trimethylsilane], on two surfaces. The first is each member in turn, and the second is amorphous SiO₂ with 4.1 OH per nm²", "Selective deposition: each precursor, after SiMe₃(NMe₂) [(dimethylamino)trimethylsilane], on two surfaces. The first is bare Mo(110), and the second is amorphous SiO₂ with 4.1 OH per nm²", "Selective deposition: HfCl₄ [hafnium tetrachloride], after each inhibitor, on two surfaces. The first is bare Mo(110), and the second is amorphous SiO₂ with 4.1 OH per nm²"], "method": "Plane-wave PAW DFT, on periodic slabs. Learned potentials quenched any glass and proposed the poses and paths, and r²SCAN+rVV10 refined the lowest, so it gives the structures, bond lengths and charges. The other functionals' energies are single points on those structures, with hybrids only where the slab has a gap. A lower pose or path may exist, and only a few sorts of first reaction were searched. On a layer those were up to three sorts at what is left of the surface, and one attack on the inhibitor.", "known_errors": "Such calculations failed our test of whether they predict a measured selectivity. A kinetic rule, which we fixed beforehand, turned their energies into a call of growth on one surface, on the other, or with no selectivity. It was right for 22 of 50 published cases (44%), where always saying “no selectivity” is right for 25. Of the 25 selective cases it got 6 and had 3 backwards, and it called 9 of the other 25 selective. Where all the functionals agreed it was right for 19 of 38. On 24 further cases it got 11, as does that same guess. This tests the slabs, the energies and that rule together, and says nothing of any one energy's accuracy. The simpler comparisons of rates that are given here weren't tested themselves, and neither they nor the methods' agreement should be read as a forecast of whether or where a film grows. Each surface is one small, ideal patch, which is taken to stay as it is. A rate is that of the most reactive site that was found, however scarce, so a face with few such sites can seem as reactive as one with many. Steps, grain boundaries, dirt, later reactions, the precursor's decomposition in the gas and the growth of nuclei are left out, so a ratio of first steps' rates isn't a film's selectivity. This method's transition states missed our check against measurements: r²SCAN+rVV10 put 18 of 19, mostly of small molecules on silicon and metals, lower against the gas than experiments do, and was off by 0.38 eV on average (76% of their mean size, or 3.7 decades in a rate at 250 °C), and rev-vdW-DF2 by 0.30 eV (59%). A second check judged r²SCAN+rVV10's mean errors by pass marks that we fixed beforehand. Its measurements are mostly of small molecules, and its desorptions mostly of weakly bound ones, near 200 K. The 55 free-energy barriers to desorption from metals were 22% off, mostly too high, which passes, but is no better than guessing one value for all (rev-vdW-DF2 was 30% off, mostly too low, and misses). Without Au and Ag r²SCAN+rVV10's error is 32%, which would miss. The 31 on bare oxides and graphite were 18% off, which passes (rev-vdW-DF2 was 29% off, and misses). The 20 prefactors of desorption were 1.5 decades off, mostly too high, which only just passes, but is no better than guessing one value for all. The 16 free-energy barriers to a first reaction on metals were 26% off, mostly too low, which misses (rev-vdW-DF2 was 26% off, mostly too low, and misses). The 14 free-energy barriers to a layer's decomposition on metals were 51% off, mostly too high, which misses, and is no better than guessing one value for all (rev-vdW-DF2 was 50% off, and misses). The worst was four times too high, in a perfect layer that left its fragments no free site, and 3 more layers gave no value. The 10 chances that a precursor reacts at a collision were 4.2 decades off, too high in 8, which misses, and is no better than guessing one value for all (rev-vdW-DF2 was 4.0 decades off, too high in 8, and misses). About half of those references are our estimates from the dose that saturates a face, whereas the calculation is for its best site. The 12 chances that H₂ or CH₄ reacts at a collision with a metal were 1.6 decades off, too high in 12, which passes (rev-vdW-DF2 was 1.0 decades off, too high in 10, and passes). The 43 full layers' densities were 27% off, which misses. On metals the outcome was right for 42 of 43 molecules that react on heating, and 18 of 27 that leave whole, which misses. Another 5 of its slowest cases hadn't ended. No rate was checked for a precursor of Mo, Ru or Hf, on a native oxide, or for any precursor on a layer. The SiO₂ slab isn't in its lowest form. The values here count from the slab as it was prepared, unless they say otherwise.", "definitions": "Energies are electronic ones, in eV, with no zero-point term. A binding energy, a top and a reaction energy count from the surface and the molecule apart, and are negative where they lie lower. A reaction's top is its highest saddle, or what stands in for one, and its products may lie higher still. Its barrier is that top above the whole molecule's bound state, as it's given. No barrier was searched between that state and the gas or a path's start, so the desorption barrier is taken as the binding's size. A reaction's values are those of the site where its path was followed, and its product may lie lower at another. A table of the fastest reaction's rates takes each method's own fastest at each temperature. But on a layer each reaction's way in from the gas was followed too, and gives the top where it's the harder step. A layer's loss counts from the intact layer, with any co-reactant apart. It's that of one of the better-held molecules, so a weaker one may go sooner, and the last ones later. A method that has no value for it is given r²SCAN+rVV10's in the fates. Those and the uptakes are a freshly dosed layer's, before any co-reactant. A star marks what is bound to the surface, and ·H a molecule or ligand that has taken up a hydrogen.", "rates": {"about": "Rates are by transition-state theory, from each named method's energies on r²SCAN+rVV10's structures, with a value for each temperature. The spread is the range of the methods' logarithms. rev-vdW-DF2 and optB88-vdW are close kin, so their agreement shows little. Gases are ideal, with their translation, rigid rotation, symmetry number and spin. Calculated vibrations are r²SCAN+rVV10's harmonic ones, of the whole molecule and of the surface's light atoms that it engages. A small imaginary one counts as real, and any under 50 cm⁻¹ is raised to that. Vibrations from the clean face are r²SCAN+rVV10's harmonic ones for the same sort of state without the inhibitor, so they leave out any entropy that crowding takes. Estimated vibrations come from a rule of ours, which turns a gas's rigid motions into soft vibrations and is fitted to calculated ones, so their prefactors are only typical ones. On 919 calculated states, most of them outside that fit, it misses the free energy's thermal part by 12% on average (about 13-fold in a rate at 280 °C), and by far more with bulky ligands, so it's shifted to match a like calculated state where there is one. Every site is taken to cover 0.2 nm², to match the calculated one, to ignore its neighbours and to trap each molecule that strikes it while it's empty. Desorption follows from that by detailed balance. “At once” marks a constant over kT/h, about 10¹³ s⁻¹, where this theory fails and no spread is given. A reaction's rate is how fast an unreacted site is converted for good, if that were its only reaction. A product can fall back until its by-product leaves, or until a further step uses it up, which is assumed to take a second. Only the time that a site spends unreacted is counted, unless a reaction's note says otherwise, so a rate can exceed that step's. A layer's group that leaves as a molecule counts as lost only once it's in the gas. An H atom that splits off an arriving molecule on a metal is assumed not to return. The rate includes the wait for a molecule, so it can't exceed the collisions, and methods that all reach that limit may still differ on the barrier. Tunnelling, other conformers and a weakly bound molecule's free gliding are left out, so the spread isn't the whole error. These are single steps on an ideal face, and not rates of growth.", "celsius": [150, 250, 350], "pressures_Pa": {"inhibitor": 100, "co-reactant": 100}}, "surfaces": {"Mo(110)": {"is": "bare Mo(110)", "work_function_eV": {"r²SCAN+rVV10": 4.74}}, "SiO₂": {"is": "amorphous SiO₂ with 4.1 OH per nm²", "note": "This is one patch of 1.5 nm² of one glass, whose sites differ from each other and from other patches'. It has strained small rings, and hollows about 5 Å deep.", "slab's_band_edges_from_the_vacuum_eV": {"r²SCAN+rVV10": {"highest_filled": -8.15, "lowest_empty": -1.93}, "HSE06-D3(BJ)": {"highest_filled": -9.09, "lowest_empty": -1.75}}}}, "precursor_on_the_clean_surfaces": {"Mo(110)": {"cell": "1.12 nm², 64 atoms before the gas, 3×3 k-points and 510 eV", "whole_molecule": {"held_by": "4 bonds between its Hf and the face's Mo and 6 bonds between its Cl and the face's Mo", "shortest_distances_Å": {"its Hf to the face's Mo": 2.73, "its Cl to the face's Mo": 2.55}, "its_most_stretched_bond": "Hf–Cl, by 17%", "bader_charge_of_the_bound_molecule_e": -1.01, "binding_energy_eV": {"r²SCAN+rVV10": -3.23, "rev-vdW-DF2": -2.88, "optB88-vdW": -2.82, "spread": "0.41 eV (13%)"}, "vibrations": "calculated", "desorption": {"log10_prefactor_per_second_at_250_C": 17.1, "log10_rate_constant_per_second": {"r²SCAN+rVV10": [-20.1, -13.0, -8.2], "rev-vdW-DF2": [-15.9, -9.6, -5.3], "optB88-vdW": [-15.2, -9.0, -4.9], "spread": [4.9, 4.0, 3.3]}}}, "fastest_reaction_by_r²SCAN+rVV10_at_250_C": {"equation": "HfCl₄ → HfCl₃* + Cl*", "doubts": ["Some of these results are doubtful; see the notes after them."], "sort": "scission of its Hf–Cl bond", "lengths_at_its_top_Å": {"Hf–Cl, parting": 3.17}, "bader_charge_of_the_gas's_atoms_at_its_end_e": -1.1, "reaction_energy_eV": {"r²SCAN+rVV10": -3.18, "rev-vdW-DF2": -2.85, "optB88-vdW": -2.76, "spread": "0.42 eV (13%)"}, "vibrations": "calculated and estimated", "log10_prefactor_per_second_at_250_C": 13.1, "notes_on_the_results": {"doubts": ["By r²SCAN+rVV10 at 250 °C its product mostly falls back, so its rate rests on the assumed further step, and would be higher if that is quicker, as when its parts move apart on the metal or one of them desorbs.", "Its product is only a shoulder just past the saddle, and no settled form of it was found.", "Its top has no imaginary vibration among the atoms that were moved, so it's very flat, or needs more of the face to move."]}}}, "SiO₂": {"whole_molecule": {"held_by": "2 bonds between its Hf and the face's O and 2 hydrogen bonds between its Cl and the face's H", "shortest_distances_Å": {"its Hf to the face's O": 2.32, "its Cl to the face's H": 2.36}, "its_most_stretched_bond": "Hf–Cl, by 6%", "bader_charge_of_the_bound_molecule_e": -0.04, "binding_energy_eV": {"r²SCAN+rVV10": -1.32, "rev-vdW-DF2": -1.03, "optB88-vdW": -1.28, "HSE06-D3(BJ)": -1.36, "ωB97M-V": -1.44, "spread": "0.41 eV (31%)"}, "vibrations": "calculated", "desorption": {"log10_prefactor_per_second_at_250_C": 17.4, "log10_rate_constant_per_second": {"r²SCAN+rVV10": [3.0, 5.7, 7.6], "rev-vdW-DF2": [6.4, 8.5, 9.9], "optB88-vdW": [3.5, 6.2, 8.0], "HSE06-D3(BJ)": [2.5, 5.4, 7.3], "ωB97M-V": [1.6, 4.6, 6.7], "spread": [4.8, 3.9, 3.2]}}}, "fastest_reaction_by_r²SCAN+rVV10_at_250_C": {"equation": "O–H* + HfCl₄ → O–HfCl₃* + HCl", "sort": "exchange of its Cl with the face's O–H", "lengths_at_its_top_Å": {"O–H, parting": 1.39, "H–Cl, forming": 1.43, "Hf–O, forming": 2.1}, "reaction_energy_with_the_by_product_in_the_gas_eV": {"r²SCAN+rVV10": -0.56, "rev-vdW-DF2": -0.43, "optB88-vdW": -0.59, "HSE06-D3(BJ)": -0.66, "ωB97M-V": -0.67, "spread": "0.24 eV (43%)"}, "desorption_barrier_of_the_by_product_eV": {"r²SCAN+rVV10": 0.5, "rev-vdW-DF2": 0.4, "optB88-vdW": 0.49, "HSE06-D3(BJ)": 0.43, "ωB97M-V": 0.49, "spread": "0.10 eV (20%)"}, "vibrations": "calculated", "log10_prefactor_per_second_at_250_C": 12.5}}}, "inhibitor_on_the_clean_surfaces": {"Mo(110)": {"cell": "1.12 nm², 64 atoms before the gas, 3×3 k-points and 510 eV", "whole_molecule": {"held_by": "1 bond between its N and the face's Mo", "shortest_distances_Å": {"its N to the face's Mo": 2.45}, "its_most_stretched_bond": "Si–N, by 5%", "bader_charge_of_the_bound_molecule_e": -0.12, "binding_energy_eV": {"r²SCAN+rVV10": -1.33, "rev-vdW-DF2": -1.1, "optB88-vdW": -1.15, "spread": "0.23 eV (17%)"}, "vibrations": "calculated", "desorption": {"log10_prefactor_per_second_at_250_C": 18.6, "log10_rate_constant_per_second": {"r²SCAN+rVV10": [3.2, 6.1, 8.1], "rev-vdW-DF2": [5.9, 8.4], "optB88-vdW": [5.3, 9.6]}}}, "fastest_reaction_by_r²SCAN+rVV10_at_250_C": {"equation": "SiMe₃(NMe₂) → C₅H₁₄NSi* + H*, by C–H scission", "doubts": ["Some of these results are doubtful; see the notes after them."], "sort": "scission of one of its C–H bonds", "lengths_at_its_top_Å": {"C–H, parting": 1.43}, "bader_charge_of_the_gas's_atoms_at_its_end_e": -1.11, "reaction_energy_eV": {"r²SCAN+rVV10": -2.35, "rev-vdW-DF2": -2.03, "optB88-vdW": -1.97, "spread": "0.38 eV (16%)"}, "vibrations": "calculated", "log10_prefactor_per_second_at_250_C": 12.0, "notes_on_the_results": {"doubts": ["Its reaction energy is that of a lower form of the product, to which no way was calculated."]}}, "other_reactions": [{"equation": "SiMe₃(NMe₂) → SiC₄H₁₂N* + CH₃*", "doubts": ["Some of these results are doubtful; see the notes after them."], "r²SCAN+rVV10": {"reaction_energy_eV": -2.36}, "notes_on_the_results": {"doubts": ["Its reaction energy is that of a lower form of the product, to which no way was calculated."]}}, {"equation": "SiMe₃(NMe₂) → SiMe₃* + NMe₂*", "doubts": ["Some of these results are doubtful; see the notes after them."], "r²SCAN+rVV10": {"reaction_energy_eV": -2.42}, "notes_on_the_results": {"doubts": ["No path was found.", "On its path the molecule comes near its periodic image, so the values include that contact."]}}]}, "SiO₂": {"whole_molecule": {"held_by": "1 hydrogen bond between its N and the face's H", "shortest_distances_Å": {"its N to the face's H": 1.61}, "its_most_stretched_bond": "Si–N, by 3%", "bader_charge_of_the_bound_molecule_e": 0.12, "binding_energy_eV": {"r²SCAN+rVV10": -1.08, "rev-vdW-DF2": -1.06, "optB88-vdW": -1.3, "HSE06-D3(BJ)": -1.18, "ωB97M-V": -1.06, "spread": "0.24 eV (22%)"}, "vibrations": "calculated", "desorption": {"log10_prefactor_per_second_at_250_C": 18.4, "log10_rate_constant_per_second": {"r²SCAN+rVV10": [6.5, 8.8, 10.3], "rev-vdW-DF2": [9.0, 10.5], "optB88-vdW": [4.0, 6.7, 8.6], "HSE06-D3(BJ)": [5.4, 9.6], "ωB97M-V": [6.9, 9.1, 10.6]}}}, "fastest_reaction_by_r²SCAN+rVV10_at_250_C": {"equation": "O–H* + SiMe₃(NMe₂) → O–SiMe₃* + HNMe₂", "doubts": ["Some of these results are doubtful; see the notes after them."], "sort": "exchange of its NMe₂ with the face's O–H", "lengths_at_its_top_Å": {"O–H, parting": 2.16, "H–N, forming": 1.02, "Si–O, forming": 1.93}, "reaction_energy_with_the_by_product_in_the_gas_eV": {"r²SCAN+rVV10": -0.99, "rev-vdW-DF2": -0.92, "optB88-vdW": -1.02, "HSE06-D3(BJ)": -1.01, "ωB97M-V": -1.0, "spread": "0.10 eV (10%)"}, "desorption_barrier_of_the_by_product_eV": {"r²SCAN+rVV10": 0.51, "rev-vdW-DF2": 0.47, "optB88-vdW": 0.66, "HSE06-D3(BJ)": 0.54, "ωB97M-V": 0.54, "spread": "0.19 eV (37%)"}, "vibrations": "calculated", "log10_prefactor_per_second_at_250_C": 12.1, "notes_on_the_results": {"doubts": ["An approximate top stands in for its transition state, so its rate is rough.", "Its top is a saddle that a separate search of ours found, and wasn't converged again here."]}}}}, "inhibitor_layers": {"Mo(110)": {"form": "a layer of SiC₅H₁₄N from SiMe₃(NMe₂), held by C–Mo and N–Mo bonds (SiMe₃(NMe₂) → SiC₅H₁₄N* + ½ H₂)", "molecules_in_the_cell": 3, "molecules_per_nm2": 2.0, "height_Å": 5.5, "bonds_to_the_face": {"C–Mo": {"for_each_molecule": 2.3, "mean_Å": 2.36}, "N–Mo": {"for_each_molecule": 1.0, "mean_Å": 2.44}}, "share_of_the_face_hidden_from_above": 0.82, "widest_opening_from_above_Å": 1.9, "widest_opening_with_one_missing_Å": 7.2, "energy_of_adding_the_first_eV": {"r²SCAN+rVV10": -1.64, "rev-vdW-DF2": -1.46, "optB88-vdW": -1.42, "spread": "0.22 eV (13%)"}, "loss_by_heat": {"equation": "C₅H₁₄NSi* → CH₂* + C₄H₁₂NSi*", "doubts": ["Only the scission of one of each molecule's Si–C bonds was searched. Its other bonds may part far sooner.", "Some of these results are doubtful; see the notes after them."], "reaction_energy_eV": {"r²SCAN+rVV10": -0.34, "rev-vdW-DF2": -0.27, "optB88-vdW": -0.13, "spread": "0.21 eV (62%)"}, "vibrations": "calculated and estimated", "log10_rate_of_crossing_its_top_per_molecule_per_second": {"r²SCAN+rVV10": [10.1, 10.5], "rev-vdW-DF2": [9.8, 10.3, 10.7], "optB88-vdW": [8.6, 9.4, 9.9]}, "notes_on_the_results": {"doubts": ["By r²SCAN+rVV10 at 250 °C its product mostly falls back, so its rate of crossing is an upper limit on its decomposing by this path.", "In C₅H₁₄NSi* → CH₂* + C₄H₁₂NSi* nothing was followed to the gas. Its products lie where the path ended, which may be far above their lowest places. So the molecule may decompose nearly as fast as it crosses that top."]}}, "loss_by_H₂O": {"equation": "C₅H₁₄NSi* + H₂O → SiMe₃(NMe₂) + OH*", "doubts": ["Some of these results are doubtful; see the notes after them."], "reaction_energy_with_the_by_product_in_the_gas_eV": {"r²SCAN+rVV10": 0.45, "rev-vdW-DF2": 0.39, "optB88-vdW": 0.39, "spread": "0.06 eV (13%)"}, "the_same_with_the_product_settled_to_a_lower_form_which_the_rates_do_not_use_eV": {"r²SCAN+rVV10": -0.12, "rev-vdW-DF2": -0.11, "optB88-vdW": -0.07, "spread": "0.05 eV (42%)"}, "vibrations": "calculated", "log10_rate_per_molecule_per_second": {"r²SCAN+rVV10": [1.1, 1.3, 1.6], "rev-vdW-DF2": [0.4, 0.8, 1.1], "optB88-vdW": [1.3, 1.5, 1.7], "spread": [0.9, 0.7, 0.6]}, "notes_on_the_results": {"doubts": ["This is of H₂O's binding. The face has rearranged under the bound molecule, in that 1 of its Mo–H and 1 of its Mo–C bonds parted. The binding includes that, and no barrier to it was searched for.", "The layer is crowded, in that its weakest molecule gains 0.4 eV less than a lone one in r²SCAN+rVV10. Any one molecule's loss can relieve that, so a fast loss may only thin the layer."]}}}, "SiO₂": {"form": "a layer of SiC₃H₉ from SiMe₃(NMe₂), held by Si–O bonds, in place of some of the face's H (SiMe₃(NMe₂) + H* → SiC₃H₉* + C₂H₇N)", "molecules_in_the_cell": 4, "molecules_per_nm2": 2.8, "height_Å": 3.1, "bonds_to_the_face": {"Si–O": {"for_each_molecule": 1.0, "mean_Å": 1.67}}, "share_of_the_face_hidden_from_above": 0.79, "widest_opening_from_above_Å": 3.2, "widest_opening_with_one_missing_Å": 5.1, "face's_protons_left_in_the_cell": {"O–H": 2}, "energy_of_adding_the_first_eV": {"r²SCAN+rVV10": -1.06, "rev-vdW-DF2": -0.97, "optB88-vdW": -1.11, "HSE06-D3(BJ)": -1.12, "ωB97M-V": -1.06, "spread": "0.15 eV (14%)"}, "loss_by_heat": {"equation": "C₃H₉OSi* + H* → C₃H₁₀OSi", "doubts": ["Some of these results are doubtful; see the notes after them."], "reaction_energy_with_the_by_product_in_the_gas_eV": {"r²SCAN+rVV10": 2.16, "rev-vdW-DF2": 1.95, "optB88-vdW": 2.21, "HSE06-D3(BJ)": 2.31, "ωB97M-V": 2.17, "spread": "0.36 eV (17%)"}, "vibrations": "calculated and estimated", "log10_rate_per_molecule_per_second": {"r²SCAN+rVV10": [-5.6, -1.4, 1.1], "rev-vdW-DF2": [-3.7, -0.4, 1.9], "optB88-vdW": [-6.0, -1.5, 1.2], "HSE06-D3(BJ)": [-7.2, -2.5, 0.2], "ωB97M-V": [-5.7, -1.7, 0.8], "spread": [3.5, 2.1, 1.7]}, "notes_on_the_results": {"doubts": ["Its top has no imaginary vibration among the atoms that were moved, so it's very flat, or needs more of the face to move.", "A path with a saddle 0.28 eV lower was passed over, for its poorer product or its other stages.", "The step C₃H₉OSi* + H* → C₃H₁₀OSi uses up a cell's 2 remaining acidic H, so by itself it can take at most 2 of its 4 molecules, and only thins the layer.", "The layer is crowded, in that its weakest molecule gains 0.4 eV less than a lone one in r²SCAN+rVV10. Any one molecule's loss can relieve that, so a fast loss may only thin the layer."]}}, "loss_by_H₂O": {"equation": "C₃H₉Si* + H₂O → C₃H₁₀OSi + H*", "doubts": ["Some of these results are doubtful; see the notes after them."], "reaction_energy_with_the_by_product_in_the_gas_eV": {"rev-vdW-DF2": 0.29, "optB88-vdW": 0.51, "HSE06-D3(BJ)": 0.46, "ωB97M-V": 0.45}, "vibrations": "calculated", "log10_rate_per_molecule_per_second": {"rev-vdW-DF2": [-12.5, -9.8], "HSE06-D3(BJ)": [-14.0, -11.0, -9.0], "ωB97M-V": [-13.4, -10.5, -8.6]}, "notes_on_the_results": {"doubts": ["The layer is crowded, in that its weakest molecule gains 0.4 eV less than a lone one in r²SCAN+rVV10. Any one molecule's loss can relieve that, so a fast loss may only thin the layer."]}}}}, "precursor_on_a_full_layer": {"Mo(110)": {"note": "These take the layer as given, though r²SCAN+rVV10 doesn't show it to stay at 150 or 250 or 350 °C.", "cell": "1.54 nm², with 151 atoms in the slab and its layer, 2×2 k-points and a cutoff of 510 eV", "whole_molecule": {"held_by": "no bond or hydrogen bond, going by distances", "shortest_distances_Å": {"its Hf to an inhibitor's H": 3.0}, "height_of_its_Hf_above_the_undisturbed_layer's_highest_heavy_atom_Å": 1.6, "bader_charge_of_the_bound_molecule_e": -0.05, "binding_energy_eV": {"r²SCAN+rVV10": -0.46, "rev-vdW-DF2": -0.37, "optB88-vdW": -0.56, "spread": "0.19 eV (41%)"}, "vibrations": "estimated", "desorption": {"log10_rate_constant_per_second": {"r²SCAN+rVV10": [12.3, "at once", "at once"], "rev-vdW-DF2": ["at once", "at once", "at once"], "optB88-vdW": [11.2, 12.2, 12.9]}}}, "other_reactions": [{"equation": "[C₅H₁₄NSi]* + HfCl₄ → Cl* + [C₅H₁₄NSi]HfCl₃*, where the inhibitor's group is in square brackets", "r²SCAN+rVV10": {"reaction_energy_eV": -0.02}, "notes_on_the_results": {"doubts": ["At 250 °C its product mostly falls back."]}}], "notes_on_the_results": {"doubts": ["The whole precursor binds more strongly once it has entered between the inhibitors, which is listed as a reaction."]}}, "SiO₂": {"note": "These take the layer as given, though r²SCAN+rVV10 doesn't show it to stay at 350 °C.", "whole_molecule": {"held_by": "no bond or hydrogen bond, going by distances", "shortest_distances_Å": {"its Hf to an inhibitor's C": 2.93}, "height_of_its_Hf_above_the_undisturbed_layer's_highest_heavy_atom_Å": 0.3, "bader_charge_of_the_bound_molecule_e": -0.02, "binding_energy_eV": {"r²SCAN+rVV10": -0.53, "rev-vdW-DF2": -0.39, "optB88-vdW": -0.66, "HSE06-D3(BJ)": -0.67, "ωB97M-V": -0.62, "spread": "0.28 eV (53%)"}, "vibrations": "estimated", "desorption": {"log10_prefactor_per_second_at_250_C": 16.5, "log10_rate_constant_per_second": {"r²SCAN+rVV10": [11.5, 12.5, 13.1], "rev-vdW-DF2": ["at once", "at once", "at once"], "optB88-vdW": [11.3, 12.1], "HSE06-D3(BJ)": [9.8, 11.1, 12.0], "ωB97M-V": [10.4, 11.6, 12.4]}}}, "fastest_reaction_by_r²SCAN+rVV10_at_250_C": {"equation": "O–H* + HfCl₄ → O–HfCl₃* + HCl", "doubts": ["Some of these results are doubtful; see the notes after them."], "sort": "exchange of its Cl with the face's O–H", "lengths_at_its_top_Å": {"O–H, parting": 1.55, "H–Cl, forming": 1.36, "Hf–O, forming": 2.05}, "vibrations": "calculated and from the clean face and estimated", "log10_prefactor_per_second_at_250_C": 11.6, "notes_on_the_results": {"doubts": ["Its product is a lower form that another search met, perhaps at another place, and no path to that form was searched."]}}, "other_reactions": [{"equation": "O–[C₃H₉Si]* + HfCl₄ → O–HfCl₃* + [C₃H₉Si]Cl, where the inhibitor's group is in square brackets", "doubts": ["Some of these results are doubtful; see the notes after them."], "notes_on_the_results": {"doubts": ["Its saddle wasn't followed down to the reactants and the products.", "Its product is a lower form that another search met, perhaps at another place, and no path to that form was searched."]}}]}}, "precursor_on_a_layer_with_one_molecule_missing": {"Mo(110)": {"note": "These take the layer as given, though r²SCAN+rVV10 doesn't show it to stay at 150 or 250 or 350 °C.", "cell": "1.54 nm², with 130 atoms in the slab and its layer, 2×2 k-points and a cutoff of 510 eV", "not_searched": ["No further reaction was searched, since in the learned potential the precursor reacts freely with the face itself."], "whole_molecule": {"held_by": "bonding of its Hf to the face's Mo and bonding of its Cl to the face's Mo", "shortest_distances_Å": {"its Cl to the face's Mo": 2.58, "its Hf to the face's Mo": 2.71}, "height_of_its_Hf_above_the_undisturbed_layer's_highest_heavy_atom_Å": -2.4, "bader_charge_of_the_bound_molecule_e": -0.99, "binding_energy_eV": {"r²SCAN+rVV10": -3.43, "rev-vdW-DF2": -3.08, "optB88-vdW": -3.12, "spread": "0.35 eV (10%)"}, "vibrations": "estimated", "desorption": {"log10_prefactor_per_second_at_250_C": 17.1, "log10_rate_constant_per_second": {"r²SCAN+rVV10": [-22.5, -14.9, -9.8], "rev-vdW-DF2": [-18.4, -11.6, -7.0], "optB88-vdW": [-18.8, -11.9, -7.2], "spread": [4.1, 3.3, 2.8]}}}, "fastest_reaction_by_r²SCAN+rVV10_at_250_C": {"equation": "HfCl₄ → HfCl₃* + Cl*", "doubts": ["Some of these results are doubtful; see the notes after them."], "sort": "scission of its Hf–Cl bond", "lengths_at_its_top_Å": {"Hf–Cl, parting": 2.98}, "reaction_energy_eV": {"r²SCAN+rVV10": -3.42, "rev-vdW-DF2": -3.05, "optB88-vdW": -3.05, "spread": "0.37 eV (11%)"}, "vibrations": "from the clean face and estimated", "log10_prefactor_per_second_at_250_C": 13.1, "notes_on_the_results": {"doubts": ["By r²SCAN+rVV10 at 250 °C its product mostly falls back, so its rate rests on the assumed further step, and would be higher if that is quicker, as when its parts move apart on the metal or one of them desorbs."]}}}, "SiO₂": {"note": "These take the layer as given, though r²SCAN+rVV10 doesn't show it to stay at 350 °C.", "whole_molecule": {"held_by": "bonding of its Hf to the face's O", "shortest_distances_Å": {"its Hf to the face's O": 2.35}, "height_of_its_Hf_above_the_undisturbed_layer's_highest_heavy_atom_Å": -0.4, "bader_charge_of_the_bound_molecule_e": -0.06, "binding_energy_eV": {"r²SCAN+rVV10": -0.91, "rev-vdW-DF2": -0.67, "optB88-vdW": -0.95, "HSE06-D3(BJ)": -0.96, "ωB97M-V": -1.04, "spread": "0.37 eV (41%)"}, "vibrations": "estimated", "desorption": {"log10_prefactor_per_second_at_250_C": 17.4, "log10_rate_constant_per_second": {"r²SCAN+rVV10": [6.4, 8.5, 9.9], "rev-vdW-DF2": [9.2, 10.8, 11.9], "optB88-vdW": [5.9, 8.1, 9.6], "HSE06-D3(BJ)": [5.8, 8.0], "ωB97M-V": [4.8, 7.2, 8.8]}}}, "fastest_reaction_by_r²SCAN+rVV10_at_250_C": {"equation": "O–H* + HfCl₄ → O–HfCl₃* + HCl", "sort": "exchange of its Cl with the face's O–H", "lengths_at_its_top_Å": {"O–H, parting": 1.37, "H–Cl, forming": 1.45, "Hf–O, forming": 2.12}, "desorption_barrier_of_the_by_product_eV": {"r²SCAN+rVV10": 0.49, "rev-vdW-DF2": 0.39, "optB88-vdW": 0.46, "HSE06-D3(BJ)": 0.42, "ωB97M-V": 0.45, "spread": "0.10 eV (20%)"}, "vibrations": "calculated and from the clean face and estimated", "log10_prefactor_per_second_at_250_C": 13.1}, "other_reactions": [{"equation": "O–[C₃H₉Si]* + HfCl₄ → O–HfCl₃* + [C₃H₉Si]Cl, where the inhibitor's group is in square brackets"}]}}, "comparison": {"about": "These are calculated steps on ideal slabs, and no forecast of whether or where a film grows, even where the methods agree. A rule that we built on such steps called 22 of 50 published cases of selective deposition rightly (44%), where always saying “no selectivity” gets 25. What follows comes from the same states as the rates above. The precursor's uptake is how often an empty site gains it for at least a second. Where the bound molecule stays that long, every collision is assumed to count, less any that a calculated saddle before that state turns back. Otherwise it's the collisions times the chance of its likeliest reaction that leaves its central atom there. It has a range where a product can fall back or carry that atom off, or where the whole molecule, if it ignored its neighbours, would fill most sites but leaves within a second, as the further step that uses that state up takes a second or no time. Where r²SCAN+rVV10 has a by-product leave within that second, its calculated exit is the further step, and gives no range. By our own criterion the inhibitor stays where a lone molecule takes the layer's form within 100 s at 100 Pa, and then can't return to the gas within a second. A form that loses an H to a metal, or an acidic one to a bare metallic nitride's N or a metal's adsorbed O (whose hop to the metal is assumed), stays instead unless it's over 0.2 eV uphill in free energy, with that H adsorbed or gone as H₂ at 0.1 Pa, and always where we lack the H's energy. The layer is then taken to be complete, unless heat removes one of its molecules, or takes one over the top of a scission on a metal (other than a β hydrogen's), within a second, which may only thin it, and the precursor then has no rate. Nor has it where a form that wouldn't last crosses such a top, or loses one of two fragments other than H, sooner than it returns to the gas. Otherwise, where no form stays the surface is taken to be clean, though a few molecules may still break there, and where only another form does, whose layer wasn't calculated, the precursor has no rate. A layer is full by our own cut-off on what a further molecule gains, and a missing molecule's site is as it was before the inhibitor came. Further bonds, cross-links and reactions of a molecule's leftover ligands are left out, and only a few sorts of loss were searched. A form that has given off a by-product is assumed not to return, though on a hydroxylated oxide it might, by taking a neighbouring OH's proton.", "the_inhibitor's_fate": {"Mo(110)": {"note": "These leave out a possible way of decomposing, which wasn't searched.", "r²SCAN+rVV10": ["thins or decomposes", "thins or decomposes", "thins or decomposes"], "rev-vdW-DF2": ["thins or decomposes", "thins or decomposes", "thins or decomposes"], "optB88-vdW": ["thins or decomposes", "thins or decomposes", "thins or decomposes"]}, "SiO₂": {"r²SCAN+rVV10": ["stays", "stays", "is thinned by heat"], "rev-vdW-DF2": ["stays", "stays", "is thinned by heat"], "optB88-vdW": ["stays", "stays", "is thinned by heat"], "HSE06-D3(BJ)": ["stays", "stays", "is thinned by heat"], "ωB97M-V": ["stays", "stays", "is thinned by heat"]}}, "log10_of_the_precursor's_uptake_on_Mo(110)_over_that_on_SiO₂": {"without the inhibitor": {"r²SCAN+rVV10": [0.0, 0.0, 0.0], "rev-vdW-DF2": [0.1, 0.4, 1.0], "optB88-vdW": [0.0, 0.0, 0.1], "spread": [0.1, 0.4, 1.0]}}, "at_250_C": {"the inhibitor": "By r²SCAN+rVV10, on Mo(110) the inhibitor thins or decomposes, and on SiO₂ it stays. On Mo(110) heat breaks up a better-held molecule of the layer in very roughly 10^-10 s (C₅H₁₄NSi* → CH₂* + C₄H₁₂NSi*, -0.3 eV), though its fragments may rejoin. What that leaves can differ from the calculated gap. On Mo(110) H₂O removes a better-held molecule of the layer in about 10^-1 s (C₅H₁₄NSi* + H₂O → SiMe₃(NMe₂) + OH*, +0.4 eV), which may only thin it, as it's crowded. What that leaves can differ from the calculated gap. On SiO₂ the inhibitor's own barrier is rough, as its top is no saddle. On SiO₂ heat removes a better-held molecule of the layer in very roughly 10^1 s (C₃H₉OSi* + H* → C₃H₁₀OSi, +2.2 eV), but that uses up the acidic H, and so only thins it. What that leaves can differ from the calculated gap. On SiO₂ one more molecule would still lower the free energy, by about 0.5 eV. On SiO₂ our full layer is denser than most measured trimethylsilyl layers on silica, so a real one may block far less.", "without the inhibitor": "By r²SCAN+rVV10, on Mo(110) the precursor binds by 3.2 eV and stays, and is assumed to be taken up at every collision, which is an upper limit, as any barrier on its way in is left out. On SiO₂ the precursor is taken up by reacting (O–H* + HfCl₄ → O–HfCl₃* + HCl), at about 10^4 s⁻¹. Its calculated uptake is within tenfold on the two by all 3 methods. It's over 1 s⁻¹ on both by all 3 methods."}}, "run_times": {"about": "Measured hours of all the calculations that this pair draws on, most of which other records share. A card is a GPU.", "programs": ["dft", "dft", "PET-MAD-S 1.6.0", "simple-dftd3 1.7"], "r²SCAN+rVV10": {"core_hours": 1280.08}, "rev-vdW-DF2": {"core_hours": 123.41}, "optB88-vdW": {"core_hours": 138.87}, "HSE06-D3(BJ)": {"core_hours": 7.78, "card_hours": 0.2}, "ωB97M-V": {"core_hours": 23.59, "card_hours": 0.39}, "searches, and other runs": {"core_hours": 480.88, "card_hours": 0.21}}}